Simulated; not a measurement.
{"fragment": "CHCC", "formula": "C3H", "face": "NiSi₂(111)", "about": "Part of a network of reactions for the thermal atomic layer deposition of NiSi2 on itself. The slab was cut from the crystal at rev-vdW-DF2's lattice (a = 5.437 Å), and is 10.9 Å thick, with its lowest 50% of atoms held and Si outermost. In rev-vdW-DF2 it had the lowest surface energy of 18 endings of 9 low-index faces that aren't polar, each in its smallest cell, at chemical potentials midway between those of the film's equilibria with its two neighbouring solids. In rev-vdW-DF2's tests of this slab with Cl, CO and an adatom, a finer k-mesh than the energies' moved an energy of adsorption by up to 0.02 eV (2.5%), a wider cell (where the site was the same) by 0.009 eV (1.1%), and more held layers by 0.01 eV (1.2%), where the percentages are of those energies' mean size.", "method": "Plane-wave PAW DFT. rev-vdW-DF2 made the structures and vibrations, from starts that learned potentials proposed, and r²SCAN+rVV10, optB88-vdW and RPBE are single points on those structures. optB88-vdW is close kin to rev-vdW-DF2, so their agreement shows little, and RPBE has no dispersion, so it binds large fragments too weakly. A star marks what is adsorbed. Each fragment is alone in its cell on a clean face, where a film that grows is crowded and rough. Energies are electronic, with no zero-point energy unless they say so. The slab is Ni36Si72, with its lowest 54 atoms held, in a cell of 1.15 nm² by 27.5 Å, with a dipole correction. Its k-mesh is 2×2 shifted for structures and 3×3 shifted for energies, which are extrapolated from a Gaussian smearing of 0.2 eV. Each energy had a search for lower electronic states. rev-vdW-DF2's also tested for a magnet, and the other methods have spin only where it found one. Free molecules and solids were relaxed in rev-vdW-DF2 too, in cells and meshes of their own, and each method has one cutoff for them and the slab. Atoms count as bonded within 1.22 times the sum of their covalent radii plus 0.1 Å, and hollows of different stacking aren't told apart. Wavenumbers are with the slab held still, so by the reduced mass the stretch of a bond to one of its atoms is too low, by up to about half where that atom is much the lighter.", "search": "The learned potential PET-MAD relaxed 112 starts, which were made by docking it at random sites. It then tried 64 changes to the lowest. Another learned potential relaxed 144 more starts. DFT relaxed 3 of the proposed structures.", "known_errors": ["Against 9 binding energies of H, O and small molecules on Ru, Rh and Ir, derived from measurements, the mean absolute error was 0.33 eV (29% of the mean size) in rev-vdW-DF2, 0.49 (43%) in r²SCAN+rVV10, 0.33 (29%) in optB88-vdW and 0.29 (25%) in RPBE. In rev-vdW-DF2, all of them were too strong. RPBE's error is mostly that of NH₃ and two alkanes, which it binds too weakly or not at all. In rev-vdW-DF2, 7 differences between them of over 0.2 eV (0.61 on average) were 25% off, and 100% had the right sign. So rev-vdW-DF2 missed our pass mark (0.2 eV and 25%, with differences under 50% off and 85% right in sign). Trends between faces are barely tested. No measured case had a halogen, a precursor or a large ligand, or was on Mo or a compound.", "A random 75 early fragments were searched again, about three times as hard and from another seed. In rev-vdW-DF2 that found a state over 0.1 eV lower (3% of a mean formation energy) in 6 of them, by at most 0.8 eV. The larger ones among them had had about 50 to 65 starts on PET-MAD, where later ones have 112."], "first_starts_that_became_something_else_on_PET-MAD": {"cyclo[CCCH]*": 2}, "formation_energy_eV": {"reaction": "3 CH4(g) → CHCC* + 5.5 H2(g)", "rev-vdW-DF2": 5.39, "r²SCAN+rVV10": 5.91, "optB88-vdW": 5.31, "RPBE": 6.17, "range": "0.86 eV, 15% of their mean size (0.60 eV without RPBE)", "signs": "agree"}, "in_rev-vdW-DF2": {"bonded": "C to 1 Ni and 2 Si; C to 1 Si", "bonds_to_the_slab_Å": {"C1–Si(s)": [2.0, 2.0], "C1–Ni(s)": [2.1], "C3–Si(s)": [1.88]}, "own_bonds_Å": {"C1–C2": 1.34, "C2–C3": 1.31, "C3–H4": 1.09}, "bader_charge_e": -1.85, "bader_charges_e": {"C1": -1.03, "C2": -0.36, "C3": -0.56, "H4": 0.1}, "work_function_eV": {"clean": 4.74, "with_it": 4.53}, "d_band_centre_of_the_bonded_atoms_when_clean_eV": -2.67, "largest_move_of_a_slab_atom_Å": 0.27, "poses_and_their_eV_above_it_on_the_structures_mesh": [["C to 1 Ni and 2 Si; C to 1 Si", 0.0], ["C to 1 Ni and 1 Si; C to 1 Si", 0.36]], "structure_Å": "C1 0.00 0.00 1.04; C2 -1.07 -0.62 1.57; C3 -2.19 -1.26 1.75; H4 -2.69 -1.55 2.68; Ni(s) -0.68 -0.39 -0.91; Si(s) 1.28 -1.24 0.14; Si(s) -0.44 1.73 0.15; Si(s) -2.64 -1.52 -0.05"}, "run_times": ["a search for a fragment's poses with the learned potential PET-MAD (112 atoms): 528 s on 16 vCPUs (Intel Xeon).", "relaxations with a learned potential, and not DFT (112 atoms): 7 s on one shared H100.", "rev-vdW-DF2 relaxation of a slab, 4 runs (108 to 112 atoms): 33 to 113 s each on 16 vCPUs (AMD EPYC, Intel Xeon).", "rev-vdW-DF2 single point on a slab, with a search for lower electronic states, 3 runs (108 to 112 atoms): 26 to 322 s each on 16 vCPUs (AMD EPYC).", "r²SCAN+rVV10 single point on a slab, with a search for lower electronic states, 2 runs (108 to 112 atoms): 128 to 145 s each on 16 vCPUs (AMD EPYC).", "optB88-vdW single point on a slab, with a search for lower electronic states, 2 runs (108 to 112 atoms): 47 to 93 s each on 16 vCPUs (AMD EPYC, Intel Xeon).", "RPBE single point on a slab, with a search for lower electronic states, 2 runs (108 to 112 atoms): 45 to 53 s each on 16 vCPUs (AMD EPYC).", "rev-vdW-DF2 force constants of an adsorbate by finite differences in the DFT code (112 atoms): 375 s on 16 vCPUs (AMD EPYC)."]}